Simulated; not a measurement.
{"material": "amorphous SiO₂/largely crystalline HfO₂ with an oxide layer of 75% Zr and 25% Nd", "family": "dipole layers between amorphous silica and largely crystalline hafnia", "design": {"dopant": "Zr", "codopant": "Nd", "share": 25}, "added_cations_1e14_per_cm2": {"Nd": 1.81, "Zr": 5.44}, "method": "Learned potentials made this structure. NEP89 quenched the two films, and PET-MAD relaxed them, and then, with every mass set to 25 u, melted the middle of the stack at 5000 K, held it at 3200 K for 4.5 ps, cooled it to 1400 K in 9 ps and then to 100 K, and relaxed it. r²SCAN in our DFT code at 500 eV (PAW, Γ point, dipole correction) then relaxed it for up to 12 steps, towards 0.12 eV/Å. Atoms tagged 0 stayed where the potentials put them, and those tagged 2 moved as one body. The undoped stacks' and crystalline oxides' values were calculated beforehand in our DFT code, with the same PAW files. A threshold shift is the vacuum step of a blank, which is the same stack with a layer of HfO₂, less this stack's. The learned potential is poor for open 4f shells, so it melted La in place of Nd, and only the DFT relaxation tells the two apart. There Nd is trivalent, with its 4f electrons held in the core, so their levels are left out of the gap.", "check_against_measurements": "This method missed its check: for six elements, differences between mean shifts were 0.32 V off, where 0.25 was allowed and predicting no change gives 0.44. That supports a large change's direction, and not its size. The other quantities are unchecked. No measured shift was compared for Nd. No measured shift was compared for Zr.", "limits": "There is no silicon channel, gate metal or fixed charge, and the layer was put at the interface by hand. The potentials have no explicit long-range electrostatics. PET-MAD's energies favour large dipoles more than r²SCAN's do, so it probably exaggerates differences between layers. The slab's free faces can set its gap. The melt's height is fixed by an assumed volume for each oxide, which the added thickness mostly repeats.", "note": "This is one small glass. Its step scatters from glass to glass by 0.6 to 1.2 V, depending on the layer, so only the mean of many is a prediction. A state's shares are as our DFT code divides it among the atoms, and another division would give other shares.", "caution": "Some of these results are doubtful; see the notes after them.", "zero_of_the_shifts": "The blank only adds HfO₂ to HfO₂, which should shift nothing, yet its vacuum step lies 0.26 ± 0.05 V from that of the stack with no layer, for an unknown cause. So the zero of these shifts is unsure by about that much, and those from the blank were mostly more negative than the measured ones. This layer's mean shift is negative from the blank and positive from the stack with no layer, so the calculation doesn't show which way it moves a threshold.", "threshold_shift_of_all_cells_V": {"mean": -0.208, "standard_error": 0.073, "cells": 128, "mean_from_the_stack_with_no_layer": 0.056}, "r2SCAN": {"vacuum_step_hafnia_less_silica_eV": -1.065, "slab_gap_eV": 4.47, "highest_filled_state_shares": {"O": 0.96, "Si": 0.0, "Hf": 0.04, "Zr": 0.01, "Nd": 0.0}, "lowest_empty_state_shares": {"O": 0.38, "Si": 0.0, "Hf": 0.49, "Zr": 0.12, "Nd": 0.0}, "threshold_shift_V": -0.455, "largest_force_left_eV_per_angstrom": 0.105, "dopants": {"Nd": {"effective_coordination_number": 5.78, "oxygen_bond_angstrom": 2.458, "share_of_its_oxygens_on_Si": 0.08, "share_of_its_oxygens_on_Hf": 0.85}, "Zr": {"effective_coordination_number": 5.12, "oxygen_bond_angstrom": 2.064, "share_of_its_oxygens_on_Si": 0.09, "share_of_its_oxygens_on_Hf": 0.77}}, "Si_O_Si_bridges": 45, "oxygens_on_one_Si": 6, "O_O_bonds": 0}, "structure_from_the_learned_potentials": {"cell_angstrom": [10.5, 10.5, 30.0], "elements": "O Si O Si O O O Si O O Si Si O O Si Si O Si O Si O O O O O O Si O O Si Si O Si O O O O O O O O O Si O Si Si Si Si O O O O O O O O Si Si O O O O Si Si O O Si O O O O Si O O Hf O Hf O O O O O O O Hf Hf O Hf O O O O O O O O O O O Hf O Hf O O O Hf Hf O Hf O Hf O O O O Hf O O O O O Hf Hf Hf O Hf O Hf O O O O O Hf Hf O Hf Hf Hf O Hf O Hf O O Zr O O O Zr O O Zr Zr O Zr O Zr O O O O Nd Nd O O O", "tags": "10011010111001110001011000111001110010000001100101111000100010110011111012112111111111122212211122222221211122212221212122211111222121122221112211111111111111111111111", "positions_angstrom": [[6.404, 1.194, 12.831], [8.084, 5.656, 6.918], [2.458, 1.23, 8.114], [1.02, 1.583, 12.139], [4.35, 6.159, 10.208], [4.621, 7.228, 5.823], [2.712, 3.006, 10.105], [8.967, 0.831, 7.502], [3.976, 6.904, 12.566], [5.892, 8.115, 10.84], [3.108, 3.38, 11.643], [7.81, 8.662, 7.12], [7.625, 8.585, 8.753], [8.517, 6.506, 11.15], [2.396, 6.316, 12.28], [6.603, 9.205, 9.873], [8.011, 5.58, 8.547], [2.859, 3.557, 6.085], [8.404, 7.239, 6.591], [7.931, 5.909, 12.582], [5.014, 1.647, 7.561], [6.838, 0.519, 15.42], [0.124, 2.931, 12.163], [6.356, 9.006, 6.488], [0.539, 3.223, 8.283], [4.599, 8.04, 8.287], [6.994, 1.285, 11.317], [9.406, 4.24, 10.239], [6.266, 5.892, 12.263], [5.016, 5.669, 6.237], [3.93, 6.607, 8.713], [7.295, 10.242, 10.912], [1.234, 7.389, 9.564], [2.327, 4.785, 11.845], [9.648, 1.973, 6.554], [4.716, 5.544, 7.815], [1.074, 0.874, 10.667], [10.43, 6.488, 9.271], [6.643, 5.344, 6.153], [5.637, 10.237, 9.076], [2.336, 6.854, 8.471], [2.965, 3.714, 7.697], [6.07, 1.26, 8.708], [8.407, 2.034, 11.349], [5.18, 6.801, 11.434], [10.417, 3.417, 6.764], [4.815, 8.59, 6.757], [9.839, 9.759, 12.793], [9.85, 0.458, 8.797], [9.74, 9.648, 11.184], [8.43, 10.086, 13.65], [2.492, 2.122, 12.509], [1.765, 7.217, 11.09], [3.967, 4.629, 5.49], [7.546, 1.38, 8.061], [0.984, 8.976, 9.362], [6.815, 0.01, 13.872], [3.644, 0.997, 6.972], [3.87, 9.921, 6.542], [9.304, 4.615, 6.533], [4.601, 3.662, 12.165], [1.226, 3.705, 5.782], [9.071, 5.755, 9.787], [9.208, 3.406, 11.598], [8.76, 9.914, 6.715], [3.258, 1.998, 5.726], [0.158, 10.228, 9.972], [5.88, 9.218, 13.761], [6.076, 1.996, 10.167], [8.395, 4.343, 12.628], [8.135, 6.51, 14.042], [2.073, 2.758, 8.649], [1.126, 3.905, 16.564], [3.234, 9.126, 22.688], [10.281, 1.34, 20.411], [10.128, 2.619, 18.843], [1.482, 8.012, 22.973], [1.564, 5.474, 19.836], [1.492, 7.728, 20.939], [5.356, 6.211, 15.057], [3.239, 7.554, 18.678], [5.165, 2.761, 17.01], [6.503, 10.121, 19.183], [5.101, 8.618, 16.783], [4.992, 8.745, 18.78], [3.16, 6.572, 20.408], [7.0, 2.415, 18.723], [10.233, 0.099, 24.076], [8.481, 4.197, 24.502], [4.98, 4.196, 24.51], [1.733, 1.365, 16.818], [8.484, 1.391, 24.451], [1.484, 9.451, 24.5], [5.071, 2.248, 20.687], [1.737, 6.404, 13.712], [8.483, 5.325, 20.604], [10.232, 9.127, 22.687], [8.481, 9.449, 24.502], [4.982, 6.64, 24.453], [3.234, 5.346, 24.078], [10.229, 1.35, 22.492], [3.234, 0.096, 24.079], [1.479, 6.641, 24.445], [1.457, 2.469, 20.945], [1.478, 1.392, 24.449], [8.37, 9.006, 18.99], [10.228, 6.631, 20.302], [3.726, 10.227, 19.187], [6.732, 0.097, 24.078], [3.235, 3.877, 22.687], [8.48, 2.761, 22.976], [6.737, 4.967, 18.671], [6.728, 3.878, 22.689], [3.234, 1.35, 22.496], [4.983, 9.448, 24.506], [3.021, 1.261, 20.301], [6.727, 6.6, 22.496], [3.405, 4.729, 17.72], [6.73, 9.128, 22.686], [8.473, 2.604, 20.836], [10.232, 6.599, 22.492], [8.481, 8.012, 22.976], [6.731, 5.346, 24.08], [5.102, 4.473, 13.964], [4.799, 5.21, 20.316], [1.146, 7.925, 14.839], [5.001, 7.801, 20.764], [8.545, 3.98, 19.09], [1.485, 4.199, 24.502], [3.233, 6.6, 22.495], [4.986, 1.391, 24.455], [3.282, 2.512, 18.828], [8.483, 6.638, 24.446], [6.959, 1.193, 20.347], [6.683, 6.326, 20.351], [10.233, 3.875, 22.687], [4.982, 8.01, 22.977], [1.484, 2.761, 22.975], [10.233, 5.347, 24.075], [0.31, 9.523, 15.84], [8.952, 10.037, 15.982], [8.408, 7.821, 20.794], [4.981, 2.76, 22.979], [6.731, 1.352, 22.495], [0.359, 0.498, 13.146], [10.463, 2.276, 16.908], [8.515, 3.803, 16.961], [9.068, 1.615, 15.679], [10.354, 8.396, 13.389], [1.473, 5.485, 17.778], [6.656, 3.719, 14.883], [9.36, 0.097, 17.857], [5.04, 3.623, 18.977], [4.712, 8.128, 14.96], [8.198, 8.403, 16.811], [3.098, 2.956, 16.66], [1.272, 0.172, 19.868], [7.097, 2.456, 16.326], [9.927, 5.464, 18.513], [6.791, 7.559, 18.778], [1.22, 7.074, 16.656], [8.683, 0.037, 20.428], [1.538, 9.348, 17.988], [7.546, 6.175, 16.291], [10.212, 8.136, 18.962], [3.632, 3.65, 14.873], [2.881, 8.783, 14.854]]}, "structure_after_r2SCAN": {"cell_angstrom": [10.5, 10.5, 30.0], "elements": "O Si O Si O O O Si O O Si Si O O Si Si O Si O Si O O O O O O Si O O Si Si O Si O O O O O O O O O Si O Si Si Si Si O O O O O O O O Si Si O O O O Si Si O O Si O O O O Si O O Hf O Hf O O O O O O O Hf Hf O Hf O O O O O O O O O O O Hf O Hf O O O Hf Hf O Hf O Hf O O O O Hf O O O O O Hf Hf Hf O Hf O Hf O O O O O Hf Hf O Hf Hf Hf O Hf O Hf O O Zr O O O Zr O O Zr Zr O Zr O Zr O O O O Nd Nd O O O", "tags": "10011010111001110001011000111001110010000001100101111000100010110011111012112111111111122212211122222221211122212221212122211111222121122221112211111111111111111111111", "positions_angstrom": [[6.32, 1.294, 12.771], [8.084, 5.656, 6.918], [2.458, 1.23, 8.114], [1.028, 1.574, 12.117], [4.347, 6.153, 10.2], [4.621, 7.228, 5.823], [2.688, 3.025, 10.105], [8.967, 0.831, 7.502], [3.98, 6.803, 12.575], [5.879, 8.119, 10.834], [3.078, 3.413, 11.645], [7.81, 8.662, 7.12], [7.625, 8.585, 8.753], [8.516, 6.516, 11.132], [2.348, 6.315, 12.29], [6.604, 9.215, 9.878], [8.011, 5.58, 8.547], [2.859, 3.557, 6.085], [8.404, 7.239, 6.591], [7.948, 5.928, 12.573], [5.014, 1.647, 7.561], [6.775, 0.673, 15.347], [0.114, 2.906, 12.155], [6.356, 9.006, 6.488], [0.539, 3.223, 8.283], [4.599, 8.04, 8.287], [6.958, 1.336, 11.285], [9.424, 4.244, 10.23], [6.282, 5.909, 12.238], [5.016, 5.669, 6.237], [3.93, 6.607, 8.713], [7.258, 10.277, 10.917], [1.235, 7.39, 9.562], [2.237, 4.789, 11.847], [9.648, 1.973, 6.554], [4.716, 5.544, 7.815], [1.096, 0.869, 10.644], [10.43, 6.488, 9.271], [6.643, 5.344, 6.153], [5.637, 10.237, 9.076], [2.336, 6.854, 8.471], [2.965, 3.714, 7.697], [6.07, 1.26, 8.708], [8.379, 2.065, 11.315], [5.181, 6.793, 11.414], [10.417, 3.417, 6.764], [4.815, 8.59, 6.757], [9.755, 9.806, 12.731], [9.85, 0.458, 8.797], [9.69, 9.681, 11.127], [8.377, 10.239, 13.575], [2.494, 2.127, 12.497], [1.788, 7.24, 11.082], [3.967, 4.629, 5.49], [7.546, 1.38, 8.061], [0.984, 8.976, 9.362], [6.758, 0.135, 13.818], [3.644, 0.997, 6.972], [3.87, 9.921, 6.542], [9.304, 4.615, 6.533], [4.562, 3.767, 12.13], [1.226, 3.705, 5.782], [9.074, 5.754, 9.785], [9.207, 3.414, 11.591], [8.76, 9.914, 6.715], [3.258, 1.998, 5.726], [0.166, 10.234, 9.956], [5.877, 9.31, 13.68], [6.042, 2.035, 10.134], [8.427, 4.372, 12.621], [8.123, 6.568, 14.01], [2.073, 2.758, 8.649], [1.03, 4.152, 16.414], [3.103, 9.439, 22.496], [10.151, 1.638, 20.222], [10.022, 2.93, 18.668], [1.351, 8.324, 22.782], [1.441, 5.76, 19.667], [1.367, 8.029, 20.742], [5.356, 6.426, 15.081], [3.108, 7.867, 18.511], [5.033, 2.989, 16.844], [6.365, 10.42, 19.031], [4.877, 9.011, 16.629], [4.852, 9.067, 18.621], [3.037, 6.877, 20.23], [6.909, 2.686, 18.515], [10.102, 0.411, 23.884], [8.35, 4.509, 24.31], [4.849, 4.508, 24.318], [1.598, 1.599, 16.63], [8.353, 1.703, 24.259], [1.353, 9.763, 24.308], [4.941, 2.56, 20.483], [1.663, 6.484, 13.698], [8.357, 5.63, 20.408], [10.1, 9.439, 22.495], [8.35, 9.761, 24.31], [4.851, 6.952, 24.261], [3.102, 5.659, 23.886], [10.098, 1.662, 22.3], [3.103, 0.408, 23.887], [1.348, 6.953, 24.253], [1.321, 2.774, 20.754], [1.347, 1.704, 24.257], [8.234, 9.305, 18.835], [10.11, 6.93, 20.106], [3.567, 10.524, 19.012], [6.601, 0.409, 23.887], [3.104, 4.189, 22.496], [8.349, 3.073, 22.784], [6.619, 5.253, 18.473], [6.597, 4.19, 22.497], [3.103, 1.662, 22.304], [4.852, 9.76, 24.314], [2.879, 1.562, 20.122], [6.596, 6.913, 22.305], [3.326, 4.98, 17.565], [6.599, 9.44, 22.494], [8.338, 2.918, 20.645], [10.101, 6.911, 22.3], [8.35, 8.324, 22.784], [6.6, 5.658, 23.888], [5.011, 4.716, 13.889], [4.676, 5.517, 20.123], [1.105, 8.121, 14.705], [4.868, 8.103, 20.587], [8.432, 4.265, 18.908], [1.354, 4.511, 24.31], [3.102, 6.912, 22.303], [4.854, 1.703, 24.263], [3.132, 2.791, 18.64], [8.352, 6.95, 24.254], [6.823, 1.509, 20.161], [6.552, 6.622, 20.161], [10.102, 4.187, 22.495], [4.851, 8.322, 22.786], [1.353, 3.073, 22.783], [10.102, 5.659, 23.884], [0.272, 9.701, 15.74], [8.917, 10.259, 15.861], [8.267, 8.124, 20.6], [4.85, 3.072, 22.787], [6.6, 1.664, 22.303], [0.354, 0.471, 13.095], [10.336, 2.539, 16.732], [8.401, 4.057, 16.776], [8.978, 1.846, 15.492], [10.186, 8.421, 13.341], [1.38, 5.721, 17.618], [6.519, 3.84, 14.725], [9.276, 0.398, 17.7], [4.884, 3.935, 18.769], [4.631, 8.315, 14.862], [8.112, 8.648, 16.668], [2.973, 3.164, 16.485], [1.134, 0.477, 19.685], [6.988, 2.652, 16.203], [9.799, 5.775, 18.307], [6.642, 7.853, 18.588], [1.22, 7.338, 16.535], [8.543, 0.351, 20.246], [1.431, 9.592, 17.875], [7.488, 6.399, 16.227], [10.092, 8.448, 18.798], [3.478, 3.943, 14.734], [2.826, 8.964, 14.48]]}, "notes_on_the_results": {"known_limit": "Where our DFT code holds a lanthanide's 4f shell in the core, it uses pslibrary's PAW files with an added f projector. That projector was set by agreement with VASP, so a repeat in VASP isn't wholly independent. "}, "run_times": ["melt and quench of 2 cells with the learned potential PET-MAD, 64 runs (167 atoms): 2,151 to 5,577 s each on 4 vCPUs (AMD EPYC, Intel Xeon).", "r²SCAN relaxation in our DFT code, 128 runs (167 atoms): 138 to 775 s each on 16 vCPUs (AMD EPYC, Intel Xeon).", "HSE06 single point in our DFT code, 4 runs (167 atoms): 468 to 963 s each on 16 vCPUs (AMD EPYC, Intel Xeon)."]}